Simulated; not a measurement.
{"formula": "Rb3Hg2F9", "space_group": "P-3m1", "property": "refractive index and optical absorption", "method": {"name": "r²SCAN by independent particles, moved to HSE06's gap, without excitons, local fields, phonons or spin–orbit coupling", "program": "dft", "known_error": "We have no test on magnets, and in our tests on 54 other crystals with direct gaps over 1.2 eV, it missed the refractive index measured below the gap by 3% on average."}, "notes": ["The onsets share the error of HSE06's gap. We have no test on such magnets, and in our tests on 44 magnetic insulators of 3d metals HSE06 missed the measured gap by 0.7 eV on average.", "The remaining notes are on the crystal's structure and ground state.", "r²SCAN can choose the wrong magnetic order, or give one to a crystal that really has none."], "caution": "Some of these results are doubtful; see the notes after them.", "structure": {"cell": {"a": 6.165, "c": 7.827}, "sites": [["Rb", "1a", 0, 0, 0], ["Rb", "2d", "1/3", "2/3", 0.3697], ["Hg", "2d", "1/3", "2/3", 0.8349], ["F", "3e", 0.5, 0, 0], ["F", "6i", 0.1682, 0.8318, 0.6862]], "relaxed_in": "r²SCAN", "starting_structure": "a calculated one from the Alexandria database"}, "values": {"refractive_index_at_long_wavelengths": 3.79, "electronic_permittivity": 14.4, "refractive_index_at_589_nm": 0.44, "refractive_index_at_589_nm_by_polarisation": {"across c": 0.39, "along c": 0.55}, "birefringence_at_long_wavelengths": 1.197, "birefringence_at_589_nm": 0.313, "abbe_number": null, "onset_of_direct_absorption_at_1_per_μm_eV": 0.47, "onset_above_band_gap_eV": 0.0, "onset_of_direct_absorption_at_10_per_μm_eV": 0.68, "direct_absorption_at_589_nm_per_μm": 15, "efficiency_of_an_ideal_solar_cell_0.5_μm_thick_by_direct_absorption_percent": 12.9}, "ground_state": {"method": "r²SCAN", "program": "dft", "energy_above_hull_meV_per_atom": 46, "magnetic_order": "antiferromagnetic", "kind_of_order_is_decided_in_this_method": false}, "notes_on_the_results": {"notes": ["Every transition is moved up by 0.28 eV, which makes the least direct gap 0.47 eV, as in HSE06. That is also its band gap.", "The transition across r²SCAN's least direct gap is weak: its Kane energy 2|p|²/m is 0.15 eV, as a mean over polarisations (0.19 across c and 0.08 along c). No transition at that point up to 3.0 eV higher has a mean Kane energy of 1 eV.", "Some polarisation reaches 1 per μm at 0.47 eV, and at 0.58 eV all of them do, a spread of 0.11 eV. By axis, it is first reached at 0.47 eV across c and 0.49 eV along c.", "Up to 7 eV, the mean ε₂, smoothed by 0.1 eV, has peaks of 24 at 0.8 eV, 0.89 at 2.3 eV and 0.68 at 4.2 eV.", "Light of 589 nm lies above the direct gap, so the index there is the real part of a complex one, which we haven't tested and which can change fast with the wavelength. The mean index rises by 0.5117 from 656 to 486 nm, for an Abbe number of -1.0, which doesn't count, since the crystal absorbs at or near those wavelengths.", "Sunlight (AM1.5G) offers 66.8 mA/cm² above the band gap of 0.47 eV, of which a film 500 nm thick on a mirror, with no reflection at its front, absorbs 64.6. With only the radiative loss of a perfect absorber with that gap, a film's efficiency would be 12.9%. That is as uncertain as the absorption near the edge.", "The shift exceeds the gap that it corrects, so the strength of the absorption near the edge is uncertain. Where that absorption is strong, the index is uncertain too, even at long wavelengths. In a magnet one shift for all transitions is crude, and those within an ion's own shell, which colour many such crystals, are missing. Its magnetic order, with its orbitals, has less symmetry than the given structure, and so adds to any difference between polarisations. Domains, or warmth, would average that part out. If p, d or f levels of Hg form a band edge, spin–orbit coupling mixes them, which can brighten a weak or forbidden transition, though not one that parity forbids, and can shrink the spread between polarisations.", "The order of its spins splits polarisations that the given structure makes alike, so the spread of the onsets is unsure, and the birefringence may owe something to that order.", "The remaining notes are on the crystal's structure and ground state.", "The magnetic order is undecided, since the states that were compared may fill their orbitals differently.", "In its magnetic order, a distortion strains the crystal by up to 1.8% and shifts atoms by up to 0.04 Å, which is averaged out in the structure that is given.", "In r²SCAN, a gap as narrow as this crystal's is often half the real one, or less."]}, "run_times": {"this_property": ["HSE06 single point with band energies, 2 runs (28 atoms, 18 k-points, spin-polarised): 1.7 min (bands at 5 k-points) and 2.1 min (bands at 8 k-points) on 16 vCPUs (Intel Xeon).", "r²SCAN single point with independent-particle optics (28 atoms, 72 k-points, 36-point k-mesh for the optics, 231 bands, k·p interpolation between the k-points, spin-polarised): 77 s on 16 vCPUs (Intel Xeon).", "r²SCAN single point with independent-particle optics (28 atoms, 72 k-points, 1 k-point for the optics, 34 empty bands, spin-polarised): 49 s on 16 vCPUs (Intel Xeon).", "Together these used 95 vCPU-minutes."]}}